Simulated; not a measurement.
{"formula": "Sr2Ag3InGa4", "space_group": "P-4m2", "property": "plasma frequency and Fermi velocity", "method": {"name": "r²SCAN", "program": "The DFT code and BoltzTraP2 26.3.1", "known_error": "In our tests on 28 metals, its plasma frequencies missed the measured ones by 13% in the median and were mostly too high, most of all in the magnets Fe and FeSn, at 1.7 and 2.6 times the measured."}, "notes": ["BoltzTraP2 interpolated the bands from 594 irreducible k-points. The sums over the Fermi surface are at 300 K, without spin–orbit coupling. The plasma frequency is Drude's, unscreened. All electrons are taken to have one mean free path λ, which isn't calculated. Correlations that make electrons heavier are left out."], "structure": {"cell": {"a": 4.458, "c": 11.248}, "sites": [["Sr", "2g", 0, 0.5, 0.256], ["Ag", "1a", 0, 0, 0], ["Ag", "2g", 0, 0.5, 0.6276], ["In", "1b", 0.5, 0.5, 0], ["Ga", "1c", 0.5, 0.5, 0.5], ["Ga", "1d", 0, 0, 0.5], ["Ga", "2g", 0, 0.5, 0.8572]], "relaxed_in": "r²SCAN", "starting_structure": "a calculated one from the Alexandria database"}, "values": {"plasma_frequency_eV": 5.22, "rms_fermi_velocity_1e5_m_per_s": 7.51, "resistivity_times_mean_free_path_1e-16_ohm_m2": 13.9, "lowest_plasma_frequency_eV": 4.01, "highest_plasma_frequency_eV": 5.73, "resistivity_times_mean_free_path_along_best_axis_1e-16_ohm_m2": 11.3, "resistivity_times_mean_free_path_along_worst_axis_1e-16_ohm_m2": 26.2}, "ground_state": {"method": "r²SCAN", "program": "dft", "energy_above_hull_meV_per_atom": 40, "magnetic_order": "none"}, "notes_on_the_results": {"notes": ["The plasma frequency is 5.73 eV in the ab plane and 4.01 along c, with a root mean square of 5.22. On their own k-mesh, these sums have 0.41 states per eV and atom at the Fermi level.", "The resistivity times λ is 11.3 × 10⁻¹⁶ Ω m² in the ab plane and 26.2 along c, with a harmonic mean of 13.9."]}, "run_times": {"this_property": ["r²SCAN single point with band energies (10 atoms, 196 k-points, bands at 50 k-points): 32 s on 4 vCPUs (AMD EPYC).", "r²SCAN single point with band energies, 6 runs (10 atoms, 196 k-points): from 18 s (bands at 105 k-points) to 42 s (bands at 320 k-points) on 16 vCPUs (AMD EPYC), summing to 3.0 min.", "BoltzTraP2, band interpolation and Boltzmann transport, 4 runs (10 atoms, 7 bands): from 7 s (50 irreducible k-points) to 10 s (594 irreducible k-points) on 4 vCPUs (Intel Xeon), summing to 34 s.", "Together these used 53 vCPU-minutes."]}}